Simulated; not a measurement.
{"formula": "CeUO5", "space_group": "C2/c", "property": "band gap", "method": {"name": "HSE06, without phonons or spin–orbit coupling, but for the values that name the coupling", "program": "dft", "known_error": "In our three tests on gaps that end in an empty f level, HSE06 without spin–orbit coupling lay 0 to 1.1 eV above the measured optical gap."}, "notes": ["The change that spin–orbit coupling makes to the gap is from HSE06 made self-consistent with it.", "Coordinates of k are in the reciprocal axes of the conventional cell."], "values": {"band_gap_eV": 3.17, "gap_type": "indirect", "valence_top_at": "Γ", "conduction_bottom_at": "zone-boundary point k = (0.5, 0.5, 0)", "least_direct_gap_eV": 3.34, "least_direct_gap_at": "Γ", "band_gap_with_spin_orbit_eV": 2.83, "least_direct_gap_with_spin_orbit_eV": 3.01}, "structure": {"cell": {"a": 9.242, "b": 6.705, "c": 8.06, "beta": 115.82}, "sites": [["Ce", "4e", 0, 0.4642, 0.25], ["U", "4a", 0, 0, 0], ["O", "4e", 0, 0.1136, 0.25], ["O", "8f", 0.0091, 0.3015, 0.9612], ["O", "8f", 0.2402, 0.0187, 0.6249]], "relaxed_in": "r²SCAN", "starting_structure": "a calculated one, made by putting other elements into a structure from the Materials Project or the Crystallography Open Database and relaxing it with the learned potential PET-OMat"}, "ground_state": {"method": "r²SCAN", "program": "dft", "energy_above_hull_meV_per_atom": 47, "band_gap_eV": 1.77, "band_gap_with_spin_orbit_eV": 1.42, "magnetic_order": "none"}, "run_times": {"this_property": ["HSE06 single point with band energies, 2 runs (14 atoms): 33 s (18 k-points, bands at 1 k-point) and 75 s (48 k-points, bands at 3 k-points) on 16 vCPUs (Intel Xeon).", "HSE06+SOC single point with band energies (14 atoms, 18 k-points, bands at 1 k-point): 4.0 min on 16 vCPUs (Intel Xeon).", "Together these used 93 vCPU-minutes."]}}